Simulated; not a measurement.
{"formula": "LaOCl", "space_group": "P4/nmm", "property": "relaxed structure and ground state", "method": {"name": "r²SCAN", "program": "VASP 6.6.1", "in_general": "The crystal is relaxed with density functional theory in VASP, a plane-wave PAW code, using r²SCAN, a meta-GGA functional, with spin. DFT starts from a learned potential's guess (PET-MAD or PET-OMat) where that lies near the starting structure, and from the starting structure too where the guess goes far. A few collinear magnetic orders are tried wherever a moment survives, and the relaxation keeps the starting symmetry unless such an order lowers it. All this is at 0 K, for perfectly ordered crystals, without zero-point energy, spin–orbit coupling, a Hubbard U or long-range dispersion forces. VASP gives the energies, forces and stresses, and our own optimiser moves the atoms and the cell, with the stress corrected for the finite cutoff."}, "values": {"volume_Å3_per_atom": 19.61, "density_g_per_cm3": 5.37, "formation_energy_eV_per_atom": -3.517, "cohesive_energy_eV_per_atom": 6.19, "band_gap_eV": 4.56, "least_direct_gap_eV": 4.56, "magnetic_order": "none"}, "structure": {"origin_choice": 2, "cell": {"a": 4.116, "c": 6.945}, "sites": [["La", "2c", 0.25, 0.25, 0.1743], ["O", "2a", 0.75, 0.25, 0], ["Cl", "2c", 0.25, 0.25, 0.6318]], "relaxed_in": "r²SCAN", "starting_structure": "a measured one from the Crystallography Open Database", "before_relaxation": {"space_group": "P4/nmm", "origin_choice": 2, "cell": {"a": 4.12, "c": 6.883}, "sites": [["La", "2c", 0.25, 0.25, 0.1756], ["O", "2a", 0.75, 0.25, 0], ["Cl", "2c", 0.25, 0.25, 0.6299]]}}, "measured": ["Measured at 293 K: a = 4.120 Å and c = 6.883 Å (Maslen et al., Acta Crystallographica B, 1996; COD 2101549). The relaxed volume is 0.7% larger. In the measured cell, the relaxed fractional coordinates put every atom within 0.02 Å of its measured place."], "notes_on_the_results": {"notes": ["Relaxed LaOCl: space group P4/nmm, 6 atoms in the primitive cell, 19.61 Å³ per atom, 5.37 g/cm³", "Neighbours: La has 4 O at 2.39 Å and 5 Cl (1 at 3.18 and 4 at 3.21 Å) [1 more Cl at 3.77 Å]. O has 4 La at 2.39 Å. Cl has 5 La (1 at 3.18 and 4 at 3.21 Å). The shortest La–La distance is 3.79 Å.", "Formation energy: −3.517 eV per atom, from double hcp La (space group P6_3/mmc), O₂ molecules and Cl₂ molecules.", "Magnetism: no moments survive from a start with parallel spins.", "Band gap (r²SCAN): 4.56 eV, direct, at Γ. The valence bands are as high at a point near k = (0.23, 0, 0.5), to within 0.01 eV. Here k is in the reciprocal axes of the conventional cell."]}, "run_times": {"this_calculation": ["VASP, r²SCAN single point, 2 runs (6 atoms): 86 s (150 k-points) and 2.2 min (75 k-points, spin-polarised, light settings) on 4 vCPUs (AMD EPYC).", "The learned potential PET-OMat, finite-difference Hessian to precondition DFT's relaxation (6 atoms): 9 s on 4 vCPUs (AMD EPYC).", "VASP, r²SCAN relaxation (6 atoms, 75 k-points, 4 steps): 2.8 min on 4 vCPUs (AMD EPYC).", "VASP, r²SCAN single point with band energies (6 atoms, 72 k-points, bands at 90 k-points): 2.6 min on 4 vCPUs (AMD EPYC).", "Together these used 37 vCPU-minutes."]}}